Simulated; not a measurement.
{"formula": "Hf4MoPd3", "space_group": "P4/mmm", "property": "optical response and colour of a metal", "method": {"name": "r²SCAN", "program": "dft", "known_error": "In our tests on 21 metals, its reflectance near 633 nm missed the measured one by 4 percentage points in the median, but by 19 to 28 in copper, TiN and AuAl₂, and in an earlier test by 38 in VN."}, "notes": ["The spectrum is that of independent particles, without local fields or spin–orbit coupling. The free electrons' damping isn't calculated, but taken as 0.1 eV. The transitions between bands are smeared by 0.1 eV, and their lifetimes, which would smooth peaks and dips, are left out.", "A reflectance is a flat surface's at normal incidence, and the colour is that of its mirror reflection in daylight. They and ε are means over polarisations. The film is free-standing and has that mean ε, and the sunlight is AM1.5G. The sphere is far smaller than the wavelength, and a value for a range is a mean over photon energy. The dip is the lowest clear local minimum from 390 to 750 nm, and its place is only rough.", "The lowest plasmon is taken as the first energy at which ε₁ rises through zero with an ε₂ under 2, or under 5 if that zero is sharp. The strongest peak of energy loss can lie far higher. Over 8 eV ε₁ often grazes zero, so the plasmon can be many eV wide, and another zero could have counted. Its energy hasn't been tested against measurement."], "structure": {"cell": {"a": 3.302, "c": 13.295}, "sites": [["Hf", "2g", 0, 0, 0.1193], ["Hf", "2g", 0, 0, 0.3744], ["Mo", "1c", 0.5, 0.5, 0], ["Pd", "1d", 0.5, 0.5, 0.5], ["Pd", "2h", 0.5, 0.5, 0.2507]], "relaxed_in": "r²SCAN", "starting_structure": "a calculated one from the Alexandria database"}, "values": {"unscreened_plasma_energy_of_free_electrons_eV": 4.89, "least_unscreened_plasma_energy_over_polarisations_eV": 4.46, "polarisation_of_plasmon_and_onset": "across c", "lowest_plasmon_eV": 12.01, "interband_onset_eV": null, "reflectance_percent": {"450 nm": 36, "550 nm": 53, "633 nm": 58, "650 nm": 58}, "permittivity_at_633_nm": {"ε1": -5.1, "ε2": 17}, "dip_in_reflectance": {"wavelength_nm": 440, "reflectance_percent": 34}, "interband_ε2": {"0.5 eV": 88, "0.75 eV": 45, "1 eV": 25, "1.25 eV": 20, "1.5 eV": 18, "2 eV": 17, "3 eV": 9.7, "5 eV": 13}, "plasmonic_quality_−ε1/ε2_at_633_nm": 0.29, "colour_CIELAB": {"L*": 78, "a*": -1, "b*": 17, "C*": 17}, "sunlight_absorbed_by_an_opaque_piece_percent": 39, "daylight_through_a_10_nm_film_percent": 34, "width_of_hyperbolic_range_eV": 0.0, "absorption_of_a_small_sphere_in_water_um2_per_um3": {"400 to 700 nm": 21, "700 to 1350 nm": 5.9}, "mean_interband_ε2_from_800_to_2500_nm": 34}, "ground_state": {"method": "r²SCAN", "program": "dft", "energy_above_hull_meV_per_atom": 58, "magnetic_order": "none"}, "notes_on_the_results": {"notes": ["The free electrons' plasma energy is 4.89 eV (5.1 across c and 4.5 along c). The plasmon is given for light polarised across c, where the crystal conducts best. That polarisation's ε₁ first rises through zero at 2.71 eV, but with an ε₂ of 8.1 that is too damped to count as a plasmon. The lowest zero that is sharp, or has little loss, is the plasmon at 12.01 eV.", "Up to 8 eV, the mean ε₂ of the transitions between bands has a local peak of 13 at 4.7 eV. For light polarised across c, the ε₂ of the transitions between bands is already over 1 at 0.3 eV, the lowest energy that is looked at, so no onset is given. A clear window, in which it stays under 1 just above the plasmon, is looked for only where the plasmon lies under 5 eV.", "At 633 nm, depending on the polarisation, it reflects 60% across c and 52% along c, a contrast of 8 points.", "Between 0.5 and 5 eV, a small sphere of it in water absorbs with its most prominent peak at 2.64 eV, where its cross-section for each volume is 28 μm² per μm³ and ε is −0.99 + 8.3i for the polarisation that absorbs most. By 5 eV that cross-section has risen further, to 40. The sphere's plasmon needs ε₁ near −3.5 and a small ε₂.", "From 2.23 eV to 2.71 eV, ε₁ is negative for one polarisation and positive for another, and that is the widest of several such stretches. But to count as hyperbolic it has to be larger in size than ε₂ in both, and no such range is 0.05 eV wide. Within that stretch it comes nearest at 2.52 eV, where ε is −2.6 + 8.7i across c and 2.5 + 9.4i along c."]}, "run_times": {"this_property": ["r²SCAN single point with independent-particle optics (8 atoms, 392 k-points, 171 bands, k·p interpolation between the k-points): 4.6 min on 4 vCPUs (Intel Xeon)."]}}